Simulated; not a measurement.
{"formula": "BaGePoO6", "space_group": "P-6c2", "property": "spin–orbit splittings at the band edges", "method": {"name": "r²SCAN with spin–orbit coupling", "program": "dft", "known_error": "In our tests on 11 semiconductors with no atom heavier than tellurium, r²SCAN's split-off energies were typically 5% under the measured ones (in Carrier and Wei, arXiv:cond-mat/0403409), while its gaps are usually too narrow, and its spin splittings have had only one test against measurement (Sakano et al., arXiv:1205.3005)."}, "notes": ["The bands, and so the gap, were made self-consistent with spin–orbit coupling, with no atom moved.", "The remaining notes are on the crystal's structure and ground state.", "Nearly all the compounds of Po from which the hull is built are copies of like elements' compounds, so a missing competing phase is likelier than usual."], "caution": "The crystal's structure or ground state is in some doubt; see the notes after the results.", "structure": {"cell": {"a": 5.258, "c": 11.653}, "sites": [["Ba", "2b", 0, 0, 0.25], ["Ge", "2c", "1/3", "2/3", 0], ["Po", "2e", "2/3", "1/3", 0], ["O", "12l", 0.0195, 0.3951, 0.0961]], "relaxed_in": "r²SCAN", "starting_structure": "a guess, made by putting other elements into another crystal's structure, with its cell estimated from like compounds, by learned potentials and a fit to DFT's volumes"}, "values": {"r²SCAN_gap_without_the_coupling_eV": 2.03, "r²SCAN_gap_with_the_coupling_eV": 2.06, "valence_top_at": "K", "conduction_bottom_at": "Γ", "valence_spin_splitting_meV": 1, "conduction_spin_splitting_meV": 0, "conduction_spin_splitting_coefficient_α_eV_Å": "under 0.05"}, "ground_state": {"method": "r²SCAN", "program": "dft", "energy_above_hull_meV_per_atom": 42, "magnetic_order": "none"}, "notes_on_the_results": {"notes": ["Without the coupling, neither edge is a threefold level that lies clear of the other bands, so no split-off energy is given.", "Spins at the valence edge: the band's two branches lie within 1 meV of each other. The edge is a valley away from the k-points at which time reversal makes them meet, so it has no linear coefficient. Of such points the band comes nearest to the edge at M, 176 meV lower, near which its branches part by 2αk, with α of 0.09 eV Å along [0 1 0], under 0.05 along [0 0 1], and next to nothing at right angles to both.", "Spins at the conduction edge: the band's two branches lie within 1 meV of each other. Near Γ they have no splitting that is linear in k, or one with a coefficient under 0.05 eV Å.", "The remaining notes are on the crystal's structure and ground state.", "Spin–orbit coupling narrows the gap in r²SCAN little, if at all. In our tests on such compounds of Pb, Bi or Po, that gap was typically 20 to 30% narrower than HSE06's, which may itself be too wide."]}, "run_times": {"this_property": ["r²SCAN+SOC single point with band energies (18 atoms, 50 k-points, with a search for the band edges over many further k-points): 1.8 min on 16 vCPUs (AMD EPYC)."]}}